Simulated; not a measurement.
{"formula": "BaCrThN4", "space_group": "P2_1/m", "property": "orbital make-up of the electronic states", "method": {"name": "r²SCAN, with Löwdin's projections of the states", "program": "our DFT code", "known_error": "In our tests on 61 crystals, our DFT code and VASP agreed within 0.05 eV on a centre and 1 point on a share nine times in ten, but another choice of orbitals often changes a share by 10 to 60% of itself, and typically moves a centre by 0.1 eV, or by 0.3 for an early metal's d and 0.7 for a metal's p."}, "notes": ["Our DFT code projects the states on free atoms' orbitals, made orthogonal by Löwdin's method, and our own script averages over energy, so counts and shares are approximate.", "A shell's centre is the mean energy of the middle 80% of its filled states, over all its element's atoms, and its marks are the means around their 10% and 90% points. Its count includes its share of the bonds, so a formally empty shell has one too.", "What a shell has below the lowest energy that is counted, as in the 2s bands of N, O and F, is left out, so its count can be short.", "Energies are from the valence-band top, and states are counted down to −12 eV, or −17 for Ba 5p. A shell may have gaps between its marks, so its centre is a mean and needn't be a level. Weight in a distant band can pull a mark far out, and the centre too.", "The shares of the highest filled and the lowest empty state are means over any states that are degenerate with them. Those within 0.3 eV can differ, since a flatter band nearby can outweigh that state.", "In reality the 5f states of Th are much changed by spin–orbit coupling and by correlation, which are left out, so their figures are only a rough guide.", "The rest of the states lies in shells that aren't named, such as most elements' outer s, or in no orbital, as between the atoms. Most metals' empty p shells aren't projected on, so their neighbours' counts and shares take in part of that weight.", "The empty d shell of Ba is projected on for the shares, and not for the counts.", "The d shells of Ba and Th are wide enough to take in part of the neighbours' states, so their weight in the filled states can be too high.", "The f shell of Th is empty in the free atom, so its count is mixed in from other states, and its weight in the filled states depends much on the projection.", "r²SCAN puts the empty f levels of Th too low, so their share of the lowest empty states can be too high.", "These states are calculated without spin–orbit coupling, which would split Ba 5p, Th 5f and Th 6d.", "The remaining notes are on the crystal's structure and ground state.", "The gap in r²SCAN is typically 20 to 30% too narrow, by our tests."], "values": {"filled_shells": {"Ba 5p": {"electrons_per_atom": 5.9, "centre_eV": -11.85, "lower_mark_eV": -13.0, "upper_mark_eV": -11.1}, "Cr 3d": {"electrons_per_atom": 4.3, "centre_eV": -3.21, "lower_mark_eV": -4.5, "upper_mark_eV": -2.3}, "Th 6d": {"electrons_per_atom": 1.7, "centre_eV": -2.61, "lower_mark_eV": -4.5, "upper_mark_eV": -1.0}, "Th 5f": {"electrons_per_atom": 0.6, "centre_eV": -1.45, "lower_mark_eV": -3.4, "upper_mark_eV": -0.3}, "N 2p": {"electrons_per_atom": 4.0, "centre_eV": -2.03, "lower_mark_eV": -3.6, "upper_mark_eV": -0.5}}, "shares_within_0.3_eV_of_the_valence_band_top_percent": {"N 2p": 83, "Th 5f": 6, "Ba 5d": 3, "Th 6d": 3, "Cr 3d": 1, "the rest": 4}, "shares_within_0.3_eV_of_the_conduction_band_bottom_percent": {"Cr 3d": 47, "N 2p": 19, "Ba 5d": 12, "Th 5f": 8, "Th 6d": 7, "the rest": 7}, "shares_of_the_highest_filled_state_percent": {"N 2p": 84, "Th 5f": 5, "Cr 3d": 3, "Th 6d": 3, "Ba 5d": 1, "the rest": 5}, "shares_of_the_lowest_empty_state_percent": {"Cr 3d": 46, "N 2p": 16, "Ba 5d": 15, "Th 6d": 10, "Th 5f": 5, "the rest": 7}}, "structure": {"cell": {"a": 5.927, "b": 5.608, "c": 7.482, "beta": 106.68}, "sites": [["Ba", "2e", 0.2208, 0.25, 0.425], ["Cr", "2e", 0.7283, 0.25, 0.8245], ["Th", "2e", 0.2674, 0.25, 0.9429], ["N", "2e", 0.9105, 0.25, 0.0471], ["N", "2e", 0.9141, 0.25, 0.6827], ["N", "4f", 0.4583, 0.5088, 0.2022]], "relaxed_in": "r²SCAN", "starting_structure": "a calculated one from the Alexandria database"}, "ground_state": {"method": "r²SCAN", "program": "our DFT code", "energy_above_hull_meV_per_atom": 6, "magnetic_order": "none"}, "notes_on_the_results": {"notes": ["The highest energy at which Ba 5p holds most of the states is −11.10 eV, and the next band begins 6.80 eV above that."]}, "run_times": {"this_property": ["Our DFT code, r²SCAN single point with density of states, 2 runs (14 atoms, 100 k-points, 800-point k-mesh for the density of states): 63 to 68 s each on 16 vCPUs (Intel Xeon).", "Of these, the runs added for the analysis of the shells (methods run: r²SCAN) used 18 vCPU-minutes.", "Of these, the runs added for the analysis of the band edges (methods run: r²SCAN) used 17 vCPU-minutes.", "A calculation may also rest on runs that weren't added for it."]}}